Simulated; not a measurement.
{"subject": "Diffusion of Sc along the coincidence interface of Cu(111) with β-Si3N4(0001)", "series": ["Solutes and the host's own atoms diffusing along the coincidence interface of Cu(111) with β-Si3N4(0001), in which the moving element changes", "Diffusion of Sc along interfaces of Cu (fcc), in which the liner or cap changes"], "method": "Plane-wave PAW r²SCAN, at a cutoff of 510 eV, with no spin–orbit coupling, zero-point energy, tunnelling or entropy. The periodic cell has 116 sites and one defect, 7.6 Å from its images. Its size is fixed, as are the atoms at its second interface, 14.0 Å away through the Cu and 11.9 Å on the other side. The perfect crystal's cell has 108 sites, and meshes that are about as dense. A learned potential proposed the defect's forms and the hops between them, some of several atoms at once, from 4.5 Å into the Cu, where heights are negative, to 1.0 Å beyond the interface. The guest wasn't tried on the sites of the Si3N4 or inside that, where it may lie lower. An optimiser of ours then relaxed on r²SCAN's forces the forms that might be lowest, and the forms and saddles of the lowest routes, aiming at 0.03 eV/Å, on 6 k-points and with a Gaussian smearing of 0.25 eV. Those runs had no spin. It passed by those of the host's hops that the potential, corrected by the case's DFT results, put about 0.3 eV or more under their route's top. Hops in which atoms pass from site to site in a ring round the cell were left out. Each relaxed hop was traced from end to end, in steps that move no atom by more than about 1 Å, so a short one may have no points but its ends and its top. No frequencies were calculated. Each energy is a single point on 42 k-points, with a search for lower electronic states, extrapolated from a smearing of 0.15 eV. There the program solves a few k-points and interpolates to the rest, and the search's trials take a coarser mesh. The other methods are such single points on r²SCAN's deciding structures, on 42 k-points, scaled to their own volume of Cu: PBEsol (480 eV, lengths × 0.9964) and RPBE (480 eV, lengths × 1.0269). Lengths, charges and moments are r²SCAN's. A route is a chain of hops that carries Sc on without end, at least partly along the named direction, and its migration barrier is its highest point over that defect's lowest form. A guest and its vacancy or extra atom travel together, within about half the cell's width, so routes on which they part are left out. Each activation energy counts from the lowest state in its own cell, so where the interface binds the mover it can have a higher one than the crystal and still carry more. An activation energy adds the cost of forming that defect from the lowest state of Sc in the same cell, with the host's atoms taken from or given to the perfect crystal.", "known_errors": "In random cases without a gap, a second search, twice as hard and on another potential, changed the easiest direction's value by 0.03 eV on average (2% of the mean value), and by over 0.1 eV in 4 of 32, and the other direction's by 0.02 eV on average (1% of the mean value), and by over 0.1 eV in 3 of 32. In tests, mostly of metals' grain boundaries, a new search in a cell of about twice the area changed the easiest direction's value by 0.15 eV on average (8% of the mean value), and by over 0.1 eV in 7 of 12, and the other direction's by 0.13 eV on average (6% of the mean value), and by over 0.1 eV in 3 of 11. One ordered boundary or interface at 0 K isn't a real one, which is more disordered and has many routes.", "lab_check": "This sort missed its lab check, of activation energies along wires' interfaces. Differences between liners or caps were off by 0.39 eV, or 128% of their measured size. Real liners and caps are often amorphous, and ours are crystals.", "clean_interface": {"method": "r²SCAN", "surface_cells_of_wire_and_partner": [9, 1], "angle_between_their_shortest_lattice_vectors_deg": 0.0, "wire_strain_percent": 0, "partner_principal_strains_percent": [-0.3, -0.3], "wire_thickness_A": 14.0, "partner_thickness_A": 11.8, "wire_atoms_in_a_full_layer": 9, "wire_atoms_added_at_the_interface": -3, "wires_outer_layers": [{"atoms": 6, "spacing_from_the_partners_first_layer_A": 1.36}], "pairs_across_the_interface": {"Cu-N": {"shortest_A": 2.0, "within_2.44_A": {"pairs_per_nm2": 12.0, "mean_A": 2.01}}, "Cu-Si": {"shortest_A": 2.43, "within_2.92_A": {"pairs_per_nm2": 12.0, "mean_A": 2.51}}}, "work_of_parting_one_layer_within_the_wire_J_m2": 2.68, "found_by": "learned potentials' searches over translations and the number of the wire's atoms, with the lowest forms relaxed in r²SCAN. The orientation and termination were chosen, and the interface was kept sharp."}, "doubts": ["Some of these results are doubtful; see the notes after them."], "in_the_perfect_crystal": [{"defect": "Sc on a site", "searched": {"PET-MAD": {"starts": 5, "forms": 1}, "r²SCAN": {"forms": 1}}, "forms": [{"form": "A", "Sc": {"neighbours_A": {"Cu": [2.61, 2.61, 2.61, 2.61, 2.62, 2.62, 2.62, 2.62, 2.62, 2.62, 2.62, 2.62]}, "next_atom_beyond_those_A": 3.56, "Voronoi_volume_A3": 12.7, "from_the_nearest_Cu_site_A": 0.0, "Bader_charge_e": 1.51}, "over_the_lowest_form_eV": {"r²SCAN": 0.0}}], "lowest_form_over_the_lowest_state_of_Sc_here_eV": {"r²SCAN": 0.0, "PBEsol": 0.0, "RPBE": 0.0}}, {"defect": "Sc in place of Cu, with one Cu vacancy", "searched": {"PET-MAD": {"starts": 20, "forms": 6, "paths": 9}, "r²SCAN": {"forms": 2, "paths": 2}}, "forms": [{"form": "A", "Sc": {"neighbours_A": {"Cu": [2.54, 2.55, 2.55, 2.55, 2.62, 2.62, 2.74, 2.74, 2.74, 2.74, 2.85]}, "next_atom_beyond_those_A": 3.24, "Voronoi_volume_A3": 14.4, "from_the_nearest_Cu_site_A": 0.36, "Bader_charge_e": 1.55}, "emptiest_Cu_site_before_it_was_emptied": {"neighbours_A": {"Cu": [2.53, 2.53, 2.53, 2.53, 2.53, 2.53, 2.53, 2.53, 2.53, 2.53, 2.53, 2.53]}, "next_atom_beyond_those_A": 3.58, "Voronoi_volume_A3": 11.4}, "nearest_atom_to_that_site_now_A": 2.17, "Sc_to_that_A": 2.17, "over_the_lowest_form_eV": {"r²SCAN": 0.0}}, {"form": "B", "Sc": {"neighbours_A": {"Cu": [2.6, 2.61, 2.61, 2.61, 2.61, 2.62, 2.62, 2.62, 2.62, 2.62, 2.63, 2.63]}, "next_atom_beyond_those_A": 3.54, "Voronoi_volume_A3": 12.7, "from_the_nearest_Cu_site_A": 0.02, "Bader_charge_e": 1.51}, "emptiest_Cu_site_before_it_was_emptied": {"neighbours_A": {"Cu": [2.53, 2.53, 2.53, 2.53, 2.53, 2.53, 2.53, 2.53, 2.53, 2.53, 2.53, 2.53]}, "next_atom_beyond_those_A": 3.58, "Voronoi_volume_A3": 11.4}, "nearest_atom_to_that_site_now_A": 2.43, "Sc_to_that_A": 4.36, "over_the_lowest_form_eV": {"r²SCAN": 0.23}}], "lowest_form_over_the_lowest_state_of_Sc_here_eV": {"r²SCAN": 0.9, "PBEsol": 1.0, "RPBE": 0.81}, "main_hops": [{"hop": 1, "between_forms": ["A", "A"], "atoms_that_move_A": [["Sc", 1.8]], "Sc_at_the_top": {"neighbours_A": {"Cu": [2.46, 2.46, 2.46, 2.47, 2.79, 2.8, 2.8, 2.8]}, "next_atom_beyond_those_A": 3.28, "Voronoi_volume_A3": 15.5, "Bader_charge_e": 1.57}, "top_over_its_two_ends_eV": {"r²SCAN": [0.23, 0.23]}, "top_over_the_lowest_form_eV": {"r²SCAN": 0.23}}, {"hop": 2, "between_forms": ["A", "B"], "atoms_that_move_A": [["Cu", 2.41]], "Cu_at_the_top": {"neighbours_A": {"Cu": [2.33, 2.34, 2.34, 2.35]}, "next_atom_beyond_those_A": 2.7, "Voronoi_volume_A3": 14.4, "Bader_charge_e": 0.0}, "top_over_its_two_ends_eV": {"r²SCAN": [0.72, 0.5]}, "top_over_the_lowest_form_eV": {"r²SCAN": 0.72}}], "lowest_route_in_any_direction": {"hops_in_a_repeat": 7, "repeat_A": 2.53, "highest_hop": 2, "migration_barrier_eV": {"r²SCAN": 0.72, "PBEsol": 0.74, "RPBE": 0.61}}}, {"defect": "Sc as an interstitial, or on a site beside an interstitial Cu atom", "not_calculated": "The learned potential put this defect's forms, and any routes that it found, over 1 eV above another's."}], "at_the_interface": [{"defect": "Sc on a site", "searched": {"PET-MAD": {"starts": 21, "forms": 5}, "r²SCAN": {"forms": 1}}, "forms": [{"form": "A", "Sc": {"height_A": -0.24, "neighbours_A": {"N": [2.11, 2.36, 2.57], "Cu": [2.59, 2.61, 2.62, 2.76]}, "next_atom_beyond_those_A": 2.83, "Voronoi_volume_A3": 13.7, "from_the_nearest_Cu_site_A": 0.83, "Bader_charge_e": 1.71}, "over_the_lowest_form_eV": {"r²SCAN": 0.0}}], "lowest_form_over_the_lowest_state_of_Sc_here_eV": {"r²SCAN": 0.2, "PBEsol": 0.15, "RPBE": 0.07}}, {"defect": "Sc in place of Cu, with one Cu vacancy", "searched": {"PET-MAD": {"starts": 102, "forms": 56, "paths": 154}, "r²SCAN": {"forms": 11, "paths": 8, "further_tops_looked_at": 13}}, "forms": [{"form": "A", "Sc": {"height_A": -0.22, "neighbours_A": {"N": [2.21, 2.28, 2.32]}, "next_atom_beyond_those_A": 2.57, "Voronoi_volume_A3": 14.6, "from_the_nearest_Cu_site_A": 1.11, "Bader_charge_e": 1.78}, "emptiest_Cu_site_before_it_was_emptied": {"height_A": -0.68, "neighbours_A": {"N": [2.01]}, "next_atom_beyond_those_A": 2.46, "Voronoi_volume_A3": 12.8}, "nearest_atom_to_that_site_now_A": 1.79, "Sc_to_that_A": 1.79, "over_the_lowest_form_eV": {"r²SCAN": 0.0}}, {"form": "B", "Sc": {"height_A": -1.93, "neighbours_A": {"N": [2.38], "Cu": [2.58, 2.63, 2.82, 2.89, 2.94], "Si": [2.86]}, "next_atom_beyond_those_A": 3.12, "Voronoi_volume_A3": 17.8, "from_the_nearest_Cu_site_A": 1.41, "Bader_charge_e": 1.66}, "emptiest_Cu_site_before_it_was_emptied": {"height_A": -2.75, "neighbours_A": {"Cu": [2.49, 2.49, 2.51, 2.51, 2.51, 2.51, 2.51, 2.51, 2.52, 2.56]}, "next_atom_beyond_those_A": 3.47, "Voronoi_volume_A3": 13.0}, "nearest_atom_to_that_site_now_A": 1.6, "Sc_to_that_A": 1.6, "over_the_lowest_form_eV": {"r²SCAN": 1.24}}, {"form": "C", "Sc": {"height_A": -1.86, "neighbours_A": {"N": [2.43], "Cu": [2.56, 2.62, 2.74, 2.82, 2.95, 3.0, 3.12], "Si": [2.85]}, "next_atom_beyond_those_A": 3.13, "Voronoi_volume_A3": 16.9, "from_the_nearest_Cu_site_A": 1.12, "Bader_charge_e": 1.66}, "emptiest_Cu_site_before_it_was_emptied": {"height_A": -2.68, "neighbours_A": {"Cu": [2.41, 2.51, 2.51, 2.53, 2.54, 2.55, 2.55, 2.56, 2.56, 2.56, 2.56]}, "next_atom_beyond_those_A": 3.48, "Voronoi_volume_A3": 12.3}, "nearest_atom_to_that_site_now_A": 2.14, "Sc_to_that_A": 2.29, "over_the_lowest_form_eV": {"r²SCAN": 1.63}}], "lowest_form_over_the_lowest_state_of_Sc_here_eV": {"r²SCAN": 0.0, "PBEsol": 0.0, "RPBE": 0.0}, "main_hops": [{"hop": 1, "between_forms": ["B", "C"], "atoms_that_move_A": [["Cu", 2.28], ["Cu", 2.11], ["Sc", 1.08]], "Sc_at_the_top": {"height_A": -1.86, "neighbours_A": {"N": [2.45], "Cu": [2.56, 2.64, 2.83, 2.84, 2.85, 3.03, 3.04, 3.05, 3.11], "Si": [2.83]}, "next_atom_beyond_those_A": 3.15, "Voronoi_volume_A3": 16.3, "Bader_charge_e": 1.65}, "top": "A saddle that converged only to 0.14 eV/Å.", "top_over_its_two_ends_eV": {"r²SCAN": [0.84, 0.45]}, "top_over_the_lowest_form_eV": {"r²SCAN": 2.08}}, {"hop": 2, "between_forms": ["one that isn't listed", "one that isn't listed"], "atoms_that_move_A": [["Cu", 2.43]], "Cu_at_the_top": {"height_A": -0.89, "neighbours_A": {"Si": [2.25], "Cu": [2.32, 2.37, 2.44, 2.75, 2.75], "N": [2.72, 2.79]}, "next_atom_beyond_those_A": 3.13, "Voronoi_volume_A3": 14.7, "Bader_charge_e": -0.04}, "top_over_the_lowest_form_eV": {"r²SCAN": 2.09}}], "lowest_route_along_[-101]": {"highest_hop": 2, "migration_barrier_eV": {"r²SCAN": 2.09, "PBEsol": 2.09, "RPBE": 1.89}}, "lowest_route_along_[1-21]": {"highest_hop": 2, "migration_barrier_eV": {"r²SCAN": 2.09, "PBEsol": 2.09, "RPBE": 1.89}}}, {"defect": "Sc as an interstitial, or on a site beside an interstitial Cu atom", "searched": {"PET-MAD": {"starts": 160, "forms": 36, "paths": 60}, "r²SCAN": {"forms": 4, "paths": 3, "further_tops_looked_at": 1}}, "forms": [{"form": "A", "Sc": {"height_A": -0.26, "neighbours_A": {"N": [2.11, 2.4, 2.6], "Cu": [2.6, 2.63, 2.66, 2.73]}, "next_atom_beyond_those_A": 2.86, "Voronoi_volume_A3": 13.9, "from_the_nearest_Cu_site_A": 0.76, "Bader_charge_e": 1.7}, "Cu_atom_farthest_off_a_site": {"height_A": -1.19, "neighbours_A": {"N": [1.98], "Cu": [2.27, 2.38, 2.41, 2.59, 2.6], "Si": [2.48, 2.63]}, "next_atom_beyond_those_A": 2.86, "Voronoi_volume_A3": 12.9, "from_the_nearest_Cu_site_A": 1.93}, "Sc_to_that_A": 3.28, "host_atoms_well_off_their_sites": 1, "over_the_lowest_form_eV": {"r²SCAN": 0.0}}, {"form": "B", "Sc": {"height_A": -1.1, "neighbours_A": {"N": [2.21, 2.36], "Cu": [2.31, 2.54, 2.78, 2.82], "Si": [2.48, 2.67]}, "next_atom_beyond_those_A": 2.96, "Voronoi_volume_A3": 13.9, "from_the_nearest_Cu_site_A": 1.69, "Bader_charge_e": 1.61}, "host_atoms_well_off_their_sites": 1, "over_the_lowest_form_eV": {"r²SCAN": 1.3}}], "lowest_form_over_the_lowest_state_of_Sc_here_eV": {"r²SCAN": 0.59, "PBEsol": 0.45, "RPBE": 0.29}, "main_hops": [{"hop": 1, "between_forms": ["A", "B"], "atoms_that_move_A": [["Cu", 2.6], ["Sc", 2.42], ["Cu", 2.39]], "Sc_at_the_top": {"height_A": -0.95, "neighbours_A": {"N": [2.15, 2.37], "Cu": [2.36, 2.75, 2.77, 2.8], "Si": [2.59, 2.64]}, "next_atom_beyond_those_A": 2.99, "Voronoi_volume_A3": 14.4, "Bader_charge_e": 1.65}, "top_over_its_two_ends_eV": {"r²SCAN": [1.68, 0.38]}, "top_over_the_lowest_form_eV": {"r²SCAN": 1.68}}], "lowest_route_along_[-101]": {"hops_in_a_repeat": 10, "repeat_A": {"[-101]": 3.79, "[1-21]": 6.57}, "highest_hop": 1, "migration_barrier_eV": {"r²SCAN": 1.68, "PBEsol": 1.84, "RPBE": 1.35}}, "lowest_route_along_[1-21]": {"hops_in_a_repeat": 10, "repeat_A": {"[-101]": 3.79, "[1-21]": 6.57}, "highest_hop": 1, "migration_barrier_eV": {"r²SCAN": 1.68, "PBEsol": 1.84, "RPBE": 1.35}}}], "result": {"in the perfect crystal": {"carried_in_r²SCAN_by": "Sc in place of Cu, with one Cu vacancy", "activation_energy_eV": {"r²SCAN": 1.62, "PBEsol": 1.74, "RPBE": 1.42}}, "along [-101]": {"carried_in_r²SCAN_by": "Sc in place of Cu, with one Cu vacancy", "activation_energy_eV": {"r²SCAN": 2.09, "PBEsol": 2.09, "RPBE": 1.64}}, "along [1-21]": {"carried_in_r²SCAN_by": "Sc in place of Cu, with one Cu vacancy", "activation_energy_eV": {"r²SCAN": 2.09, "PBEsol": 2.09, "RPBE": 1.64}}, "segregation_energy_eV_negative_if_bound": {"r²SCAN": -1.74, "PBEsol": -1.54, "RPBE": -1.49}, "easiest_top_over_the_lowest_state_in_the_perfect_crystal_eV": {"r²SCAN": 0.35, "PBEsol": 0.55, "RPBE": 0.15}, "easiest_direction_less_the_perfect_crystal_eV": {"r²SCAN": 0.47, "PBEsol": 0.35, "RPBE": 0.22}, "agreement": "The methods agree on the sign. In r²SCAN, PBEsol and RPBE the activation energy is higher along the interface. They span 0.25 eV, or 53% of the largest.", "with_the_segregation_energy_counted": {"about": "That difference plus the segregation energy is the change in the activation energy of the flux of Sc, while it's dilute and in equilibrium with the perfect crystal. A strongly bound one soon fills its sites, and then gains less.", "easiest_direction_less_the_perfect_crystal_eV": {"r²SCAN": -1.27, "PBEsol": -1.19, "RPBE": -1.27}, "agreement": "The methods agree on the sign. In r²SCAN, PBEsol and RPBE that flux has a lower activation energy along the interface. They span 0.08 eV, or 6% of the largest."}, "log10_rates": {"about": "The common logarithm of (kT/h) exp(−E/kT), per second, with that activation energy as E. The prefactor is assumed, and entropies and correlation are left out, so it may be off by a few powers of ten.", "at_100_C": {"easiest direction": {"r²SCAN": -15.3, "PBEsol": -15.3, "RPBE": -9.3, "spread": 6.0}, "perfect crystal": {"r²SCAN": -9.0, "PBEsol": -10.6, "RPBE": -6.3, "spread": 4.3}}, "at_400_C": {"easiest direction": {"r²SCAN": -2.5, "PBEsol": -2.5, "RPBE": 0.9, "spread": 3.4}, "perfect crystal": {"r²SCAN": 1.0, "PBEsol": 0.1, "RPBE": 2.5, "spread": 2.4}}}}, "structures": {"of": "Sc in place of Cu, with one Cu vacancy, at the interface, relaxed in r²SCAN", "cell_A": [[7.5849, 0.0, 0.0], [-3.7924, 6.5687, 0.0], [0.0, 0.0, 25.8632]], "interface_at_z_A": 12.93, "symbols": "Si Si Si N N N N Si Si Si N N N N Cu Cu Cu Cu Cu Cu Cu Cu Cu Si Si Si N N N N Si Si Si N N N N Si Si Si N N N N Si Si Si N N N N Si Si Si N N N N Si Si Si N N N N Cu Cu Cu Cu Cu Cu Cu Cu Cu Cu Cu Cu Cu Cu Cu Cu Cu Cu Cu Cu Cu Cu Cu Cu Cu Cu Cu Cu Cu Cu Cu Cu Cu Cu Cu Cu Cu Cu Cu Cu Cu Cu Cu Cu Cu Cu Cu Cu Cu Sc", "lowest_form_A": [[0.22, 2.67, 22.4], [1.38, 5.42, 22.4], [-1.58, 5.06, 22.4], [0.01, 4.39, 22.44], [6.22, 1.98, 22.35], [2.78, 4.4, 22.35], [2.4, 0.21, 22.35], [3.6, 3.95, 23.8], [2.38, 1.15, 23.8], [5.42, 1.49, 23.8], [3.8, 2.2, 23.8], [-2.41, 4.61, 23.84], [1.02, 2.18, 23.84], [1.41, 6.37, 23.84], [2.53, 3.04, 25.83], [1.3, 5.21, 25.47], [3.7, 0.68, 25.83], [5.16, 2.87, 25.83], [3.75, 5.14, 25.85], [6.37, 0.77, 25.85], [0.07, 2.86, 25.47], [-1.35, 5.09, 25.47], [1.28, 0.68, 25.85], [0.16, 2.6, 13.54], [1.45, 5.39, 13.58], [-1.63, 5.03, 13.59], [0.01, 4.36, 13.45], [6.07, 2.1, 13.65], [2.82, 4.32, 13.63], [2.44, 0.18, 13.63], [3.58, 3.96, 15.14], [2.36, 1.15, 15.05], [5.38, 1.48, 15.1], [3.78, 2.2, 14.94], [-2.42, 4.62, 15.13], [0.96, 2.15, 15.07], [1.44, 6.33, 15.1], [0.18, 2.66, 16.54], [1.38, 5.41, 16.56], [-1.58, 5.08, 16.56], [-0.0, 4.38, 16.52], [6.18, 1.96, 16.55], [2.77, 4.39, 16.58], [2.4, 0.24, 16.54], [3.6, 3.91, 18.03], [2.4, 1.17, 18.0], [5.37, 1.5, 18.01], [3.79, 2.2, 17.98], [-2.41, 4.63, 18.01], [0.99, 2.18, 17.99], [1.4, 6.35, 18.01], [0.2, 2.67, 19.46], [1.38, 5.41, 19.48], [-1.58, 5.08, 19.47], [0.0, 4.38, 19.46], [6.2, 1.96, 19.46], [2.79, 4.4, 19.47], [2.39, 0.23, 19.45], [3.6, 3.91, 20.92], [2.41, 1.17, 20.91], [5.38, 1.51, 20.92], [3.8, 2.2, 20.92], [-2.4, 4.62, 20.92], [1.01, 2.18, 20.92], [1.41, 6.36, 20.92], [3.81, 2.19, 1.98], [2.51, 4.41, 1.97], [1.27, 6.56, 1.94], [-1.21, 2.21, 1.96], [-2.5, 4.38, 1.95], [0.01, 0.0, 2.01], [1.28, 2.2, 1.95], [0.02, 4.38, 1.67], [-1.26, 6.52, 1.96], [5.09, 1.46, 4.01], [3.81, 3.66, 4.02], [2.54, 5.84, 4.03], [0.02, 1.47, 4.02], [-1.23, 3.66, 3.97], [-2.51, 5.83, 4.03], [2.54, 1.45, 4.01], [1.26, 3.65, 3.98], [0.02, 5.82, 3.97], [0.02, 2.91, 6.07], [-1.23, 5.1, 6.06], [1.28, 0.72, 6.07], [2.54, 2.92, 6.06], [1.28, 5.1, 6.06], [3.82, 0.72, 6.04], [5.09, 2.92, 6.06], [3.81, 5.11, 6.09], [6.35, 0.73, 6.07], [1.29, 2.17, 8.15], [0.03, 4.33, 8.11], [2.55, 0.0, 8.1], [3.82, 2.19, 8.09], [2.54, 4.38, 8.14], [5.11, -0.0, 8.08], [6.34, 2.17, 8.16], [-2.49, 4.39, 8.12], [0.03, -0.0, 8.17], [2.61, 1.48, 10.2], [1.3, 3.6, 10.23], [0.05, 5.76, 10.01], [5.03, 1.45, 10.2], [3.82, 3.68, 10.14], [2.54, 5.83, 10.24], [0.0, 1.48, 10.25], [-1.27, 3.63, 10.21], [-2.44, 5.87, 10.23], [6.21, 0.63, 12.24], [4.0, 5.24, 12.22], [1.25, 1.03, 12.21], [3.76, 0.21, 12.1], [4.17, 2.73, 12.71]], "top_of_the_easiest_route_A": [[0.22, 2.67, 22.4], [1.38, 5.42, 22.4], [-1.58, 5.06, 22.4], [0.01, 4.39, 22.44], [6.22, 1.98, 22.35], [2.78, 4.4, 22.35], [2.4, 0.21, 22.35], [3.6, 3.95, 23.8], [2.38, 1.15, 23.8], [5.42, 1.49, 23.8], [3.8, 2.2, 23.8], [-2.41, 4.61, 23.84], [1.02, 2.18, 23.84], [1.41, 6.37, 23.84], [2.53, 3.04, 25.83], [1.3, 5.21, 25.47], [3.7, 0.68, 25.83], [5.16, 2.87, 25.83], [3.75, 5.14, 25.85], [6.37, 0.77, 25.85], [0.07, 2.86, 25.47], [-1.35, 5.09, 25.47], [1.28, 0.68, 25.85], [0.31, 2.59, 13.69], [1.56, 5.48, 13.63], [-1.52, 5.0, 13.6], [0.16, 4.36, 13.39], [6.3, 2.0, 13.7], [2.85, 4.36, 13.65], [2.43, 0.14, 13.63], [3.67, 3.89, 15.07], [2.47, 1.11, 15.08], [5.45, 1.5, 15.08], [3.85, 2.16, 14.99], [-2.31, 4.56, 15.11], [1.1, 2.16, 15.16], [1.47, 6.35, 15.12], [0.25, 2.64, 16.58], [1.46, 5.38, 16.56], [-1.51, 5.04, 16.56], [0.07, 4.36, 16.52], [6.25, 1.95, 16.57], [2.87, 4.38, 16.54], [2.45, 0.2, 16.56], [3.65, 3.9, 18.0], [2.45, 1.15, 18.01], [5.42, 1.49, 18.01], [3.84, 2.18, 17.99], [-2.36, 4.6, 18.01], [1.05, 2.16, 18.03], [1.45, 6.33, 18.01], [0.23, 2.66, 19.48], [1.42, 5.4, 19.47], [-1.55, 5.06, 19.48], [0.03, 4.37, 19.47], [6.24, 1.95, 19.46], [2.82, 4.39, 19.45], [2.42, 0.21, 19.47], [3.62, 3.91, 20.91], [2.42, 1.16, 20.91], [5.39, 1.5, 20.91], [3.81, 2.19, 20.93], [-2.39, 4.61, 20.92], [1.02, 2.18, 20.94], [1.42, 6.35, 20.92], [3.74, 2.23, 1.98], [2.43, 4.46, 1.94], [1.2, 6.61, 1.95], [-1.28, 2.25, 1.98], [-2.56, 4.42, 1.95], [-0.04, 0.04, 2.0], [1.2, 2.25, 1.93], [-0.05, 4.42, 1.67], [-1.32, 6.57, 1.97], [4.96, 1.54, 4.01], [3.67, 3.74, 4.0], [2.41, 5.92, 4.01], [-0.1, 1.54, 4.02], [-1.36, 3.74, 3.98], [-2.63, 5.91, 4.03], [2.41, 1.54, 4.01], [1.13, 3.74, 3.96], [-0.1, 5.9, 3.98], [-0.15, 3.04, 6.07], [-1.42, 5.22, 6.06], [1.09, 0.85, 6.08], [2.36, 3.04, 6.06], [1.1, 5.22, 6.06], [3.63, 0.84, 6.05], [4.9, 3.03, 6.05], [3.63, 5.23, 6.06], [6.17, 0.84, 6.08], [1.06, 2.36, 8.18], [-0.18, 4.52, 8.12], [2.28, 0.16, 8.1], [3.59, 2.33, 8.1], [2.29, 4.54, 8.15], [4.85, 0.16, 8.11], [6.12, 2.3, 8.11], [-2.76, 4.53, 8.08], [-0.2, 0.12, 8.16], [2.33, 1.64, 10.19], [-0.29, 6.04, 10.04], [4.81, 1.69, 10.28], [3.46, 3.82, 10.13], [2.22, 6.02, 10.22], [-0.22, 1.58, 10.19], [-1.52, 3.8, 10.0], [-2.8, 5.93, 10.31], [2.82, 2.87, 12.38], [6.18, 0.72, 12.24], [4.97, 3.8, 12.04], [1.2, 1.03, 12.22], [3.78, 0.54, 12.2], [0.76, 3.91, 11.22]]}, "notes_on_the_results": {"doubts": ["For Sc as an interstitial, or on a site beside an interstitial Cu atom, at the interface: it probably lies lower just beyond the searched zone, so it may not stay at the interface.", "For Sc as an interstitial, or on a site beside an interstitial Cu atom, at the interface: its highest hop along [-101] moves 3 atoms at once, by 7.4 Å in all, in a cell only 7.6 Å wide, so its barrier may depend on that width.", "For Sc as an interstitial, or on a site beside an interstitial Cu atom, at the interface: its highest hop along [1-21] moves 3 atoms at once, by 7.4 Å in all, in a cell only 7.6 Å wide, so its barrier may depend on that width."]}, "run_times": ["search for forms and paths on the learned potential PET-MAD, 18 runs (107 to 117 atoms): 2 to 2,975 s each on 8 vCPUs (AMD EPYC, Intel Xeon).", "search for forms and paths on the learned potential PET-MAD, 2 runs (115 to 117 atoms): 1,156 to 1,919 s each on 16 vCPUs (AMD EPYC, Intel Xeon).", "force constants on the learned potential PET-MAD, from which DFT's optimiser starts, 11 runs (115 to 117 atoms): 35 to 224 s each on 8 vCPUs (AMD EPYC, Intel Xeon).", "r²SCAN relaxations of forms, paths and saddles in the DFT code, 14 runs (115 to 117 atoms): 12 to 142 s each on one H100.", "r²SCAN single point, with a search for lower electronic states, in the DFT code, 15 runs (107 to 117 atoms): 30 to 43 s each on one H100.", "PBEsol stresses of the perfect crystal, for its lattice, in the DFT code (1 atoms): 4 s on 16 vCPUs (AMD EPYC).", "PBEsol single point, with a search for lower electronic states, in the DFT code, 10 runs (107 to 117 atoms): 20 to 37 s each on one H100.", "RPBE stresses of the perfect crystal, for its lattice, in the DFT code (1 atoms): 5 s on 16 vCPUs (AMD EPYC).", "RPBE single point, with a search for lower electronic states, in the DFT code, 10 runs (107 to 117 atoms): 20 to 42 s each on one H100.", "r²SCAN single point, with a search for lower electronic states, in the DFT code (116 atoms): 39 s on one H200.", "PBEsol single point, with a search for lower electronic states, in the DFT code (116 atoms): 24 s on one H200.", "RPBE single point, with a search for lower electronic states, in the DFT code (116 atoms): 19 s on one H200.", "r²SCAN relaxations of forms, paths and saddles in the DFT code, 5 runs (107 to 108 atoms): 211 to 590 s each on 8 vCPUs (AMD EPYC 9755)."]}